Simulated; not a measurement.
{"formula": "Sc3RuAu2", "space_group": "P4/mmm", "property": "Mössbauer parameters", "of": {"nucleus": "197Au"}, "method": {"name": "r²SCAN", "program": "dft", "known_error": "Those of linear gold(I) were 11 to 38% too small, and those of square-planar gold(III) up to 1.9 mm/s off, most of all where the measured one is near zero."}, "notes": ["Spin–orbit coupling is left out, which can move the gradients at and beside Au. In our tests it moved some heavy elements' by next to nothing, and Bi's in Bi₂Se₃ by over half.", "The line was fitted to shifts from −1.47 to +2.45 mm/s, so one outside that range may be further off."], "structure": {"cell": {"a": 3.282, "c": 10.193}, "sites": [["Sc", "1a", 0, 0, 0], ["Sc", "2g", 0, 0, 0.3499], ["Ru", "1d", 0.5, 0.5, 0.5], ["Au", "2h", 0.5, 0.5, 0.174]], "relaxed_in": "r²SCAN", "starting_structure": "a guess, made by putting other elements into a known structure and scaling its cell"}, "values": {"sites": {"Au": {"isomer_shift_mm_per_s": null, "quadrupole_splitting_mm_per_s": -0.84, "Vzz_1e21_V_per_m2": -7.95, "asymmetry": 0, "Vzz_axis": "along c"}}}, "ground_state": {"method": "r²SCAN", "program": "dft", "energy_above_hull_meV_per_atom": 5, "magnetic_order": "none"}, "notes_on_the_results": {"notes": ["The parameters are for atoms at rest. Velocities are for the γ ray of 77.3 keV. The splitting has the sign of eQVzz, for the ground level's tabulated quadrupole moment Q of +547 mb (Stone, IAEA, INDC(NDS)-0833, 2021).", "At Au the isomer shift comes out as +5.76 mm/s.", "By Löwdin's projections in the DFT code, Au's d orbitals hold 9.61 electrons, and dxy + dx²−y² − (dxz + dyz)/2 − dz² is +0.01, with z along the axis of Vzz. These counts move charge from anions to cations, so they compare only between sites with like neighbours, and to about 0.03 electron. A positive imbalance makes Vzz more positive, but uneven p orbitals, which aren't counted, often outweigh it.", "The isomer shift is against a source in Pt, from the density at the nucleus by a straight line that is fitted to the measured shifts of 12 sites. It misses those by nearly a fifth of their range, so the shift isn't given as a value."]}, "run_times": {"this_property": ["r²SCAN single point with electric field gradients (6 atoms, 3,528 k-points): 80 s on 4 vCPUs (Intel Xeon).", "r²SCAN single point with electric field gradients on a coarser k-mesh as a check (6 atoms, 1,800 k-points): 49 s on 4 vCPUs (Intel Xeon).", "r²SCAN single point (6 atoms, 768 k-points): 14 s on 4 vCPUs (AMD EPYC).", "Together these used 9.5 vCPU-minutes."]}}